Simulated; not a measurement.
{"formula": "C13H13NO3S", "space_group": "P-1", "property": "electric field gradients and quadrupole couplings", "method": {"name": "r²SCAN+rVV10", "program": "dft", "known_error": "In our tests on 74 crystals, 83 quadrupole couplings of various elements lay typically 10% from the measured ones, and within 25% four times in five, though small ones can be far off."}, "notes": ["The gradients are for atoms at rest. Vzz is the tensor's principal value of largest size. A coupling is the size of eQVzz/h, for the isotope's tabulated quadrupole moment Q (Stone, IAEA, INDC(NDS)-0833, 2021). A site's number counts its element's sites in the structure's order.", "Our tests had no ²H, and no ¹⁴N in a molecule. Where water or a CH₃, NH₃ or NH₄ group turns, a measured coupling is an average, and can be far smaller.", "The remaining notes are on the crystal's structure and ground state.", "In a crystal of molecules, the gap in r²SCAN+rVV10 was typically 35 to 45% narrower than by G₀W₀ in our tests."], "values": {"sites": {"C1": {"Vzz_1e21_V_per_m2": 2.73, "asymmetry": 0.15}, "C2": {"Vzz_1e21_V_per_m2": 3.24, "asymmetry": 0.07}, "C3": {"Vzz_1e21_V_per_m2": 2.59, "asymmetry": 0.22}, "C4": {"Vzz_1e21_V_per_m2": 2.85, "asymmetry": 0.17}, "C5": {"Vzz_1e21_V_per_m2": 2.64, "asymmetry": 0.09}, "C6": {"Vzz_1e21_V_per_m2": 2.87, "asymmetry": 0.25}, "C7": {"Vzz_1e21_V_per_m2": -3.74, "asymmetry": 0.67}, "C8": {"Vzz_1e21_V_per_m2": 2.39, "asymmetry": 0.19}, "C9": {"Vzz_1e21_V_per_m2": 3.19, "asymmetry": 0.1}, "C10": {"Vzz_1e21_V_per_m2": -2.36, "asymmetry": 0.79}, "C11": {"Vzz_1e21_V_per_m2": 2.22, "asymmetry": 0.1}, "C12": {"Vzz_1e21_V_per_m2": 2.17, "asymmetry": 0.36}, "C13": {"Vzz_1e21_V_per_m2": -3.55, "asymmetry": 0.36}, "H1": {"Vzz_1e21_V_per_m2": 2.8, "asymmetry": 0.07, "isotope": "2H", "quadrupole_coupling_size_MHz": 0.194, "highest_NQR_line_MHz": 0.148}, "H2": {"Vzz_1e21_V_per_m2": 2.88, "asymmetry": 0.06, "isotope": "2H", "quadrupole_coupling_size_MHz": 0.199, "highest_NQR_line_MHz": 0.152}, "H3": {"Vzz_1e21_V_per_m2": 2.9, "asymmetry": 0.06, "isotope": "2H", "quadrupole_coupling_size_MHz": 0.2, "highest_NQR_line_MHz": 0.153}, "H4": {"Vzz_1e21_V_per_m2": 2.88, "asymmetry": 0.06, "isotope": "2H", "quadrupole_coupling_size_MHz": 0.199, "highest_NQR_line_MHz": 0.152}, "H5": {"Vzz_1e21_V_per_m2": 2.89, "asymmetry": 0.06, "isotope": "2H", "quadrupole_coupling_size_MHz": 0.2, "highest_NQR_line_MHz": 0.153}, "H6": {"Vzz_1e21_V_per_m2": 2.86, "asymmetry": 0.05, "isotope": "2H", "quadrupole_coupling_size_MHz": 0.197, "highest_NQR_line_MHz": 0.15}, "H7": {"Vzz_1e21_V_per_m2": 2.83, "asymmetry": 0.06, "isotope": "2H", "quadrupole_coupling_size_MHz": 0.196, "highest_NQR_line_MHz": 0.149}, "H8": {"Vzz_1e21_V_per_m2": 2.8, "asymmetry": 0.05, "isotope": "2H", "quadrupole_coupling_size_MHz": 0.193, "highest_NQR_line_MHz": 0.147}, "H9": {"Vzz_1e21_V_per_m2": 2.73, "asymmetry": 0.04, "isotope": "2H", "quadrupole_coupling_size_MHz": 0.188, "highest_NQR_line_MHz": 0.143}, "H10": {"Vzz_1e21_V_per_m2": 2.9, "asymmetry": 0.08, "isotope": "2H", "quadrupole_coupling_size_MHz": 0.201, "highest_NQR_line_MHz": 0.155}, "H11": {"Vzz_1e21_V_per_m2": 2.69, "asymmetry": 0.04, "isotope": "2H", "quadrupole_coupling_size_MHz": 0.186, "highest_NQR_line_MHz": 0.141}, "H12": {"Vzz_1e21_V_per_m2": 3.03, "asymmetry": 0.22, "isotope": "2H", "quadrupole_coupling_size_MHz": 0.21, "highest_NQR_line_MHz": 0.169}, "H13": {"Vzz_1e21_V_per_m2": 2.9, "asymmetry": 0.08, "isotope": "2H", "quadrupole_coupling_size_MHz": 0.201, "highest_NQR_line_MHz": 0.154}, "O1": {"Vzz_1e21_V_per_m2": 11.7, "asymmetry": 0.19, "isotope": "17O", "quadrupole_coupling_size_MHz": 7.24, "highest_NQR_line_MHz": 2.16}, "O2": {"Vzz_1e21_V_per_m2": 17.6, "asymmetry": 0.71, "isotope": "17O", "quadrupole_coupling_size_MHz": 10.9, "highest_NQR_line_MHz": 3.03}, "O3": {"Vzz_1e21_V_per_m2": 12.2, "asymmetry": 0.22, "isotope": "17O", "quadrupole_coupling_size_MHz": 7.52, "highest_NQR_line_MHz": 2.24}, "N": {"Vzz_1e21_V_per_m2": -10.2, "asymmetry": 0.35, "Vzz_axis": "at 70° to the line to its nearest atom, an H", "isotope": "14N", "quadrupole_coupling_size_MHz": 5.02, "highest_NQR_line_MHz": 4.2}, "S": {"Vzz_1e21_V_per_m2": 3.89, "asymmetry": 0.35, "isotope": "33S", "quadrupole_coupling_size_MHz": 6.52, "highest_NQR_line_MHz": 3.32}}}, "structure": {"cell": {"a": 8.103, "b": 8.698, "c": 8.875, "alpha": 101.6, "beta": 99.91, "gamma": 102.48}, "sites": [["C", "2i", 0.0268, 0.2452, 0.398], ["C", "2i", 0.0396, 0.0945, 0.3189], ["C", "2i", 0.0971, 0.0428, 0.7083], ["C", "2i", 0.1218, 0.7416, 0.5474], ["C", "2i", 0.1312, 0.7583, 0.0474], ["C", "2i", 0.1711, 0.6494, 0.134], ["C", "2i", 0.2447, 0.027, 0.6544], ["C", "2i", 0.2588, 0.8784, 0.5729], ["C", "2i", 0.259, 0.8968, 0.0546], ["C", "2i", 0.3373, 0.6764, 0.2243], ["C", "2i", 0.3597, 0.5325, 0.8007], ["C", "2i", 0.4253, 0.9268, 0.1463], ["C", "2i", 0.4653, 0.8164, 0.231], ["H", "2i", 0.001, 0.7377, 0.9779], ["H", "2i", 0.0739, 0.5423, 0.1347], ["H", "2i", 0.0901, 0.1612, 0.7701], ["H", "2i", 0.1317, 0.625, 0.4832], ["H", "2i", 0.1338, 0.3513, 0.4165], ["H", "2i", 0.1566, 0.0841, 0.279], ["H", "2i", 0.2291, 0.9843, -0.0101], ["H", "2i", 0.2702, 0.4656, 0.6889], ["H", "2i", 0.3229, 0.6418, 0.8513], ["H", "2i", 0.3761, 0.871, 0.5324], ["H", "2i", 0.3647, 0.4553, 0.8833], ["H", "2i", 0.4525, 0.6191, 0.4264], ["H", "2i", 0.4768, 0.9643, 0.8474], ["O", "2i", 0.312, 0.3259, 0.0858], ["O", "2i", 0.3757, 0.1676, 0.6766], ["O", "2i", 0.4452, 0.3144, 0.3559], ["N", "2i", 0.3753, 0.5661, 0.3157], ["S", "2i", 0.4319, 0.4034, 0.2352]], "relaxed_in": "r²SCAN+rVV10", "starting_structure": "a measured one from the Crystallography Open Database"}, "ground_state": {"method": "r²SCAN+rVV10", "program": "dft", "energy_above_hull_meV_per_atom": 222, "magnetic_order": "none"}, "notes_on_the_results": {"notes": ["By Löwdin's projections, N's p orbital along the axis of Vzz holds 1.75 electrons, and the two across it 1.24 each on average. These counts move charge from anions to cations, so they compare only between sites with like neighbours, and to about 0.03 electron. In our tests such counts followed large changes of a gradient, but not always those of about 10%.", "The remaining notes are on the crystal's structure and ground state.", "Its volume ends 7% smaller than in the measured structure from which it began. The calculation leaves out thermal and zero-point expansion."]}, "run_times": {"this_property": ["r²SCAN+rVV10 single point with electric field gradients (62 atoms, 96 k-points): 37 s on 16 vCPUs (Intel Xeon).", "r²SCAN+rVV10 single point (62 atoms, 96 k-points): 2.0 min on 16 vCPUs (Intel Xeon).", "Together these used 41 vCPU-minutes."]}}